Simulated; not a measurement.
{"formula": "C7H9AuN4S2", "space_group": "P-1", "property": "effective masses", "method": {"name": "r²SCAN+rVV10 without spin–orbit coupling or phonons, as the bare bands' conductivity masses, averaged over each edge's carriers at 300 K", "program": "The DFT code and BoltzTraP2 26.3.1", "known_error": "We have no test on crystals of molecules, whose masses depend strongly on the functional, and whose real carriers often hop as small polarons."}, "notes": ["A carrier's mass is the harmonic mean over directions.", "The distance to the next band is the least at one k-point, among the states within 0.1 eV of the edge.", "Spin–orbit coupling on its heavy atoms can change the masses markedly.", "Values are capped at 50 mₑ. A heavier mass is only rough, and the interpolation's noise can make it far too light.", "Coordinates of k are in the reciprocal axes of the conventional cell.", "The remaining notes are on the crystal's structure and ground state.", "In a crystal of molecules, the gap in r²SCAN+rVV10 was typically 35 to 45% narrower than by G₀W₀ in our tests.", "With spin–orbit coupling a gap in r²SCAN+rVV10 is usually too narrow, so it needn't be nearer the real one than the gap without."], "caution": "Some of these results are doubtful; see the notes after them.", "structure": {"cell": {"a": 6.115, "b": 8.101, "c": 11.398, "alpha": 77.13, "beta": 82.03, "gamma": 88.93}, "sites": [["Au", "1a", 0, 0, 0], ["Au", "1d", 0.5, 0, 0], ["C", "2i", 0.039, 0.3569, 0.839], ["C", "2i", 0.0601, 0.8035, 0.4728], ["C", "2i", 0.1722, 0.279, 0.3264], ["C", "2i", 0.3253, 0.3189, 0.4822], ["C", "2i", 0.3725, 0.9983, 0.7483], ["C", "2i", 0.4574, 0.4092, 0.156], ["C", "2i", 0.4675, 0.3794, 0.3792], ["N", "2i", 0.0724, 0.4111, 0.734], ["N", "2i", 0.1425, 0.2572, 0.4469], ["N", "2i", 0.2349, 0.9285, 0.7155], ["N", "2i", 0.3683, 0.3533, 0.2836], ["H", "2i", 0.0183, 0.8954, 0.394], ["H", "2i", 0.0551, 0.2413, 0.2745], ["H", "2i", 0.1658, 0.86, 0.5229], ["H", "2i", 0.1421, 0.6969, 0.4422], ["H", "2i", 0.3346, 0.3136, 0.5765], ["H", "2i", 0.4604, 0.5475, 0.1316], ["H", "2i", 0.37, 0.5637, 0.6362], ["H", "2i", 0.3761, 0.6387, 0.8591], ["H", "2i", 0.3521, 0.3601, 0.1017], ["S", "2i", 0.0121, 0.7119, 0.0112], ["S", "2i", 0.4257, 0.904, 0.2094]], "relaxed_in": "r²SCAN+rVV10", "starting_structure": "a measured one from the Crystallography Open Database"}, "values": {"electron_mass_mₑ": 2.0, "electron_masses_by_direction_mₑ": {"at 4° from b": 0.72, "at 5° from a": 10, "at 3° from the normal to the ab plane": 29}, "electron_density_of_states_mass_mₑ": 4.8, "effective_density_of_conduction_states_at_300_K_per_cm3": 2.6e+20, "conduction_bottom_at": "near k = (0.37, 0.03, −0.04)", "distance_to_the_next_conduction_band_eV": 0.01, "hole_mass_mₑ": 0.72, "hole_masses_by_direction_mₑ": {"along a": 0.27, "at 2° from b": 2.3, "normal to the ab plane": "over 50"}, "hole_density_of_states_mass_mₑ": 1.9, "effective_density_of_valence_states_at_300_K_per_cm3": 6.5e+19, "valence_top_at": "zone-boundary point k = (0, 0.5, 0.5)", "distance_to_the_next_valence_band_eV": 0.77}, "ground_state": {"method": "r²SCAN+rVV10", "program": "dft", "energy_above_hull_meV_per_atom": 226, "magnetic_order": "none"}, "notes_on_the_results": {"notes": ["Holes, whose edge lies at the zone-boundary point k = (0, 0.5, 0.5): 0.27 mₑ along a, 2.30 at 2° from b and 290 normal to the ab plane, with a harmonic mean of 0.72. Their density-of-states mass, with all bands and valleys, is 1.88 mₑ. At the edge's own wavevector, the next band lies 0.90 eV lower. Among the states within 0.1 eV of the edge, that vertical distance falls to about 0.77 eV.", "HSE06 puts the conduction bottom at zone-boundary point k = (0.5, 0, 0), so the electrons' masses may differ from these."]}, "run_times": {"this_property": ["r²SCAN+rVV10 single point with band energies, 6 runs (46 atoms, 20 k-points): from 8 s (bands at 1 k-point) to 89 s (bands at 320 k-points) on 16 vCPUs (Intel Xeon), summing to 4.8 min.", "BoltzTraP2, band interpolation and Boltzmann transport (46 atoms, 4 bands, 573 irreducible k-points): 4 s on 4 vCPUs (Intel Xeon).", "Together these used 78 vCPU-minutes."]}}